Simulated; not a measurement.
{"formula": "BaAu2InSn", "space_group": "P4/nmm", "property": "relaxed structure and formation energy", "method": {"name": "r²SCAN", "program": "dft", "known_error": "On alloys and other crystals with few anions or none in our tests, it missed measured formation enthalpies by 0.05 eV per atom and volumes by 1.5% on average. Its competing phases and elements may have used any of our builds. Put on one zero, their energies agreed within 0.13 meV per atom in nine of ten, but about one magnetic run in fifty ended in another state."}, "notes": ["A learned potential took the relaxation's first steps, and DFT finished it. No distortion of lower symmetry was looked for, except any that an order of spins or orbitals brings, so the crystal may be unstable against one.", "The values with spin–orbit coupling rest on a further run, with no atom moved. All the others leave it out.", "The hull is built from a list of measured and predicted phases of these elements, in the same method. Most of those were relaxed by a learned potential and then loosely by DFT, which in a few left the potential's cell as it was.", "In our tests the cohesive energies of 22 transition metals missed by 0.4 eV per atom on average, and a compound carries its elements' errors in proportion.", "The states at the Fermi level are averaged over about 0.1 eV.", "A label such as Au1 counts that element's sites, in the structure's order.", "The formation energy is relative to bcc Ba, fcc Au, tetragonal In and grey Sn.", "Our list of phases has no other structure of this formula, so none was compared.", "r²SCAN puts grey tin, the reference for Sn, about 0.1 eV per atom too far below white tin, the metal (against the real difference in Mehl et al., arXiv:2010.07168). So a metal's formation energy can be about 0.1 eV too high for each Sn atom, as our fit to measured intermetallics also finds, with a wide scatter. That changes its energy above the hull only where elemental Sn is a competing phase."], "structure": {"origin_choice": 2, "cell": {"a": 4.949, "c": 10.815}, "sites": [["Ba", "2c", 0.25, 0.25, 0.2467], ["Au", "2a", 0.75, 0.25, 0], ["Au", "2c", 0.25, 0.25, 0.6276], ["In", "2c", 0.25, 0.25, 0.8831], ["Sn", "2b", 0.75, 0.25, 0.5]], "relaxed_in": "r²SCAN", "before_relaxation": {"source": "a calculated one from the Open Quantum Materials Database", "space_group": "P4/nmm", "origin_choice": 2, "cell": {"a": 4.958, "c": 11.019}, "sites": [["Ba", "2c", 0.25, 0.25, 0.2469], ["Au", "2a", 0.75, 0.25, 0], ["Au", "2c", 0.25, 0.25, 0.6292], ["In", "2c", 0.25, 0.25, 0.8808], ["Sn", "2b", 0.75, 0.25, 0.5]]}}, "values": {"formation_energy_eV_per_atom": -0.633, "energy_above_hull_meV_per_atom": 23, "cohesive_energy_eV_per_atom": 3.54, "band_gap_eV": 0.0, "states_at_fermi_level_per_eV_per_atom": 0.52, "unenhanced_sommerfeld_coefficient_mJ_per_K2_per_mol_of_atoms": 1.23, "density_g_per_cm3": 9.59, "volume_Å3_per_atom": 26.49, "magnetic_order": "none", "formation_energy_with_spin_orbit_eV_per_atom": -0.643, "band_gap_with_spin_orbit_eV": 0.0, "states_at_fermi_level_with_spin_orbit_per_eV_per_atom": 0.52, "dimensions_of_bonding": 3, "is_polar": false, "nearest_neighbours_Å": {"Au–In": 2.76, "Au–Sn": 2.83, "Ba–Au": 3.64}, "neighbours": {"Ba": "8 Au (4 at 3.64 and 4 at 3.75 Å), 4 Sn at 3.69 Å and 5 In (4 at 3.77 and 1 at 3.93 Å)", "Au1": "4 In at 2.78 Å, 4 Au at 3.50 Å and 4 Ba at 3.64 Å", "Au2": "1 In at 2.76 Å, 4 Sn at 2.83 Å and 4 Ba at 3.75 Å", "In": "5 Au (1 at 2.76 and 4 at 2.78 Å) and 5 Ba (4 at 3.77 and 1 at 3.93 Å)", "Sn": "4 Au at 2.83 Å, 4 Sn at 3.50 Å and 4 Ba at 3.69 Å"}, "lowest_mixture_of_other_formulas": [{"formula": "Ba2Au4InSn3", "space_group": "P-4m2", "share_of_atoms": 0.667, "formation_energy_eV_per_atom": -0.655, "structure_is_from": "Alexandria"}, {"formula": "BaAu2In2", "space_group": "Pnma", "share_of_atoms": 0.333, "formation_energy_eV_per_atom": -0.658, "structure_is_from": "the Materials Project"}], "energy_above_that_mixture_meV_per_atom": 23}, "notes_on_the_results": {"notes": ["No lower state came from starting with parallel spins."]}, "run_times": {"relaxation_and_ground_state": ["The learned potential PET-MAD, first guess at the structure, which DFT may not use (10 atoms): 11 s on 4 vCPUs (AMD EPYC).", "r²SCAN single point, 5 runs (10 atoms): from 11 s (128 k-points, light settings) to 23 s (384 k-points) on 4 vCPUs (AMD EPYC), summing to 86 s.", "r²SCAN relaxation, 2 runs (10 atoms, 5 steps): 10 s (144 k-points) and 12 s (384 k-points) on 16 vCPUs (AMD EPYC).", "r²SCAN single point with band energies (10 atoms, 192 k-points, bands at 104 k-points): 11 s on 16 vCPUs (AMD EPYC).", "r²SCAN single point with density of states (10 atoms, 72 k-points, 576-point k-mesh for the density of states): 22 s on 4 vCPUs (AMD EPYC).", "r²SCAN+SOC single point with density of states (10 atoms, 72 k-points, 576-point k-mesh for the density of states): 29 s on 16 vCPUs (AMD EPYC).", "Together these used 24 vCPU-minutes."]}}